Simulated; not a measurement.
{"formula": "Sr3Al3NbSi2O14", "space_group": "P321", "property": "Pockels effect", "method": {"name": "r²SCAN perturbation theory for χ⁽²⁾, the Raman tensors, the Born charges and the vibrations at Γ, in a clamped cell at 0 K and at low optical frequency", "program": "The DFT code, with our own scripts for combining those by Veithen, Gonze and Ghosez's formula", "known_error": "In our tests on ten bulk crystals with gaps over 1.5 eV in r²SCAN, a main entry was typically 16% from the measured one and 0.6 to 1.3 times it, but three or four times off against films of AlN and GaN, and other entries were rougher."}, "notes": ["r is in Voigt's notation, with x along a and z along c. Symmetry gives the entries that aren't listed, and all change sign in the inverted crystal.", "Each largest value is over all polarisations of the light and directions of the field. The field's sense, which isn't given, is the one that makes r positive, and its parts' signs follow that.", "A field E changes the refractive index n by −n³rE/2.", "A direction in square brackets is a lattice vector's.", "The remaining notes are on the crystal's structure and ground state.", "In a wide-gap oxide of Ti, V, Nb, Ta, Mo or W, the gap in r²SCAN is typically 0 to 15% below the measured edge of absorption, by our tests."], "structure": {"cell": {"a": 8.229, "c": 5.009}, "sites": [["Sr", "3e", 0.426, 0, 0], ["Al", "3f", 0.7421, 0, 0.5], ["Nb", "1a", 0, 0, 0], ["Si", "2d", "1/3", "2/3", 0.4708], ["O", "2d", "1/3", "2/3", 0.7897], ["O", "6g", 0.1026, 0.2231, 0.7632], ["O", "6g", 0.1649, 0.6938, 0.3412]], "relaxed_in": "r²SCAN", "starting_structure": "a calculated one from the Materials Cloud three-dimensional crystals database, as copied in the data set Massive Atomic Diversity"}, "values": {"largest_r_pm_per_V": 0.7, "largest_n3r_pm_per_V": 3.74, "largest_n3r_over_the_permittivity_along_the_field_pm_per_V": 0.36, "of_the_largest_r": {"light_polarised": "at θ = 77° from z and φ = −30° from x", "field": "along [110]", "electrons_part_pm_per_V": 0.34, "ions_part_pm_per_V": 0.35, "clamped_permittivity_along_the_field": 10.5, "vibrations_that_give_most": [{"frequency_cm-1": 202, "part_pm_per_V": 0.53, "kinetic_energy": "70% on O, 14% on Si and 10% on Sr"}, {"frequency_cm-1": 142, "part_pm_per_V": -0.24, "kinetic_energy": "44% on O, 34% on Sr and 14% on Al"}, {"frequency_cm-1": 458, "part_pm_per_V": 0.23, "kinetic_energy": "78% on O and 15% on Si"}]}, "r_pm_per_V": {"r11": 0.66, "r41": -0.15}, "electrons_parts_pm_per_V": {"r11": 0.36, "r41": 0.0}, "ions_parts_pm_per_V": {"r11": 0.3, "r41": -0.15}, "refractive_indices_for_light_polarised": {"across c": 1.749, "along c": 1.788}}, "ground_state": {"method": "r²SCAN", "program": "dft", "energy_above_hull_meV_per_atom": 0, "magnetic_order": "none"}, "notes_on_the_results": {"notes": ["The electrons' response keeps r²SCAN's own gap, which is about 4.5 eV on its k-mesh, though a mesh can miss the band edges. The cell is clamped, as above its acoustic resonances, so the part that a piezoelectric strain adds is left out.", "The product n³r is largest for about the same light and field as r.", "The ratio of n³r to the clamped permittivity along the field is largest for about the same light and field as r."]}, "run_times": {"this_property": ["r²SCAN DFPT Raman tensors and χ⁽²⁾ with their ground state (23 atoms, 12 k-points, 36-point k-mesh for the density and further k-points of its own for the field's response): 65 s on 16 vCPUs (AMD EPYC).", "r²SCAN DFPT Γ-point phonons, permittivity and Born charges with their ground state (23 atoms, 36 k-points, further k-points of its own for the field's response): 47 s on 16 vCPUs (AMD EPYC).", "Together these used 30 vCPU-minutes."]}}